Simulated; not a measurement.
{"title": "Diffusion of Ru through Mo₃Al, by Mo vacancies", "series": ["Guests in Mo₃Al, on the Mo site", "Ru in intermetallic compounds, on a host atom's site"], "method": "Plane-wave PAW DFT in our DFT code, in a neutral periodic cell of the ideal crystal, of fixed size, at 0 K, with no zero-point energy or spin–orbit coupling. The learned potential PET-MAD-S 1.6 proposed starting structures, and gives none of the values. r²SCAN relaxed them with quicker settings: a 2×2×2 k-mesh, a smearing of 0.2 eV, coarser grids, larger cores for a host's late metals, and plane waves that fade out around 390 eV. r²SCAN's energies are single points at those structures, on a 5×5×5 mesh (interpolated from a coarser one) with that cutoff at 450 eV and a search for lower electronic and magnetic states, and are extrapolated from a smearing of 0.1 eV to none. PBEsol, RPBE and optB86b-vdW gave single points on the coarse mesh, with spin only where r²SCAN has moments and with those structures stretched to each one's own lattice, and take r²SCAN's correction for the mesh.", "search": "The potential found 12 forms and tried 66 paths between them. r²SCAN then made 13 relaxations, screened the saddles that could matter by single points, and made 7 climbing-image elastic bands, from bent starts. No saddle's vibrations were calculated. The search allows one vacancy, within 4.7 Å of the guest, and at most one host atom on a wrong site, so it leaves out clusters of vacancies. This is diffusion through the perfect lattice, while in a real film grain boundaries are often much faster.", "definitions": "The migration barrier is the highest saddle of the lowest path found on which the guest can travel without end, over the defect's lowest form. The pair has to travel as a whole, so the vacancy must also get round the guest, or leave it and come back. A binding energy is positive where the two attract. The activation energies are the highest saddle over the lone guest on its site, with and without the cost of making the vacancy, and hold at low temperature while few guests are paired. But where a vacancy costs less than the binding energy, most guests on these sites are paired in equilibrium, so the one with equilibrium vacancies counts from the pair, and equals the migration barrier. Clusters aren't allowed for. A guest that prefers another sort of site has to pay that difference too. A removed host atom goes to a reservoir at either of two limits. Each is where the host meets that pure element (body-centred cubic Mo; face-centred cubic Al) or, if that comes first, where the other element's vacancies cost nothing. Each method has its own limits, which are named as in r²SCAN. These are outer bounds, which ignore antisites, the host's other compounds and any that the guest would form. A relaxation volume is by how much the defect would swell a free crystal, and directions are on the conventional cell's three axes.", "known_errors": "Against measurements, the main method's activation energies with equilibrium vacancies, taken at a pure element's chemical potential or midway between the two and not at these records' narrower limits, were 51% off on average (2.25 eV, and at worst 101% too high, for Mo in MoSi₂) for 10 cases in TiC, ZrC, NbC, NiAl, MoSi₂, TiSi₂, CoSi₂ and TiN, and 9 were too high. That misses our mark for the values. The other functionals erred alike. The cell's size and the search's limits explain a part. The rest, which wasn't tested, is probably that real samples are off stoichiometry, and diffuse by clusters of defects or along boundaries. So diffusion in a real film may be many decades faster. The barrier wasn't checked apart from the other terms. In tests, a final mesh 1.6 times as dense moved 9 barriers by 0.01 eV on average (0.4% of their size, and 0.03 eV at most), and 21 vacancies' formation energies by 0.03 eV on average (1.4% of their size, and 0.13 eV at most). Cells of twice the size moved 14 barriers by 0.09 eV on average (3.0% of their size, and 0.39 eV at most), and 12 vacancies' formation energies by 0.07 eV on average (2.3% of their size, and 0.29 eV at most). VASP in our DFT code's place moved 7 barriers by 0.01 eV on average (0.3% of their size, and 0.02 eV at most), and 4 vacancies' formation energies by 0.01 eV on average (0.3% of their size, and 0.02 eV at most). The search can miss a lower path or form. Of 53 routes that a test searched again, twice as hard and with other potentials, 4 ended with a saddle or a resting form over 0.1 eV lower, and 2 with one that much higher, by up to 23% of the barrier. Binding energies are less sure in proportion. The denser mesh moved 7 of them by 0.03 eV on average (9% of their size, and 0.06 eV at most), and the larger cells moved 10 by 0.04 eV (10%, and 0.14 eV at most).", "doubts": ["Some of these results are doubtful; see the notes after them."], "host": {"name": "Mo₃Al", "structure": "Cr₃Si type (A15)", "space_group": "Pm-3n (223)", "r²SCAN lattice constants, Å": [4.947, 4.947, 4.947], "r²SCAN bulk modulus, GPa": 235, "supercell": "128 sites, at least 13.99 Å from their images", "formation energy, eV per atom": {"r²SCAN": -0.26, "PBEsol": -0.24, "RPBE": -0.23, "optB86b-vdW": -0.23}, "r²SCAN mean Bader charges, e": {"Mo": -0.39, "Al": 1.18}, "r²SCAN chemical potentials, in eV from the pure elements'": {"Mo-rich": {"Mo": 0.0, "Al": -1.03}, "Al-rich": {"Mo": -0.34, "Al": 0.0}}}, "values": {"migration barrier, eV": {"r²SCAN": 3.41, "PBEsol": 3.38, "RPBE": 3.14, "optB86b-vdW": 3.25}, "vacancy's formation energy, eV": {"against pure Mo": {"r²SCAN": 3.36, "PBEsol": 3.35, "RPBE": 3.05, "optB86b-vdW": 3.2}, "Mo-rich": {"r²SCAN": 3.36, "PBEsol": 3.35, "RPBE": 3.05, "optB86b-vdW": 3.2}, "Al-rich": {"r²SCAN": 3.02, "PBEsol": 3.03, "RPBE": 2.74, "optB86b-vdW": 2.9}}, "activation energy with equilibrium vacancies, eV": {"Mo-rich": {"r²SCAN": 6.41, "PBEsol": 6.38, "RPBE": 5.86, "optB86b-vdW": 6.11}, "Al-rich": {"r²SCAN": 6.07, "PBEsol": 6.06, "RPBE": 5.55, "optB86b-vdW": 5.81}}, "binding energy of the lowest pair, eV": {"r²SCAN": 0.36, "PBEsol": 0.35, "RPBE": 0.33, "optB86b-vdW": 0.34}, "activation energy at a fixed concentration of vacancies, eV": {"r²SCAN": 3.05, "PBEsol": 3.03, "RPBE": 2.81, "optB86b-vdW": 2.9}, "r²SCAN binding energy of a pair 4.63 Å apart, partly with the quicker settings, eV": 0.06, "the path's highest hop that moves the guest": {"in which": "the guest moves 3.15 Å", "its top over the lowest pair, eV": {"r²SCAN": 3.19, "PBEsol": 3.17, "RPBE": 2.9, "optB86b-vdW": 3.02}}, "directions": "That barrier is for travel along [0 0 1] or any equivalent. A vacancy that goes further than 4.7 Å from the guest wasn't tried, and might open more directions at that barrier.", "migration barrier in all three dimensions (an upper bound), eV": {"r²SCAN": 3.52, "PBEsol": 3.48, "RPBE": 3.25, "optB86b-vdW": 3.34}, "agreement": "r²SCAN, PBEsol, RPBE and optB86b-vdW put the migration barrier from 3.14 to 3.41 eV, a spread of 8% of r²SCAN's value."}, "rates": {"about": "Each is log₁₀ of a rate in s⁻¹, as ν exp(−E/kT) with that functional's energy. ν is 4.2 THz, the frequency in a sine-shaped well of the limiting hop's r²SCAN height, length and mass. That leaves out the entropy and the number of equivalent hops, which can add two or more decades, and an error of 0.1 eV is 0.75 decades at 400 °C.", "one pair's passages over the highest saddle": {"100 °C": {"r²SCAN": -33.5, "PBEsol": -33.0, "RPBE": -29.8, "optB86b-vdW": -31.2}, "400 °C": {"r²SCAN": -12.9, "PBEsol": -12.7, "RPBE": -10.9, "optB86b-vdW": -11.7}, "800 °C": {"r²SCAN": -3.4, "PBEsol": -3.3, "RPBE": -2.1, "optB86b-vdW": -2.6}}}, "the lowest form, in r²SCAN": {"form": "The guest is on a site of Mo, 0.07 Å from its centre. Empty site: Mo (3.1 Å from the guest).", "guest's nearest atoms' distances, Å": {"Mo": [2.48, 2.49, 2.98, 2.99, 2.99, 3.0, 3.02, 3.03, 3.12], "Al": [2.7, 2.7, 2.72, 2.77]}, "guest's Bader charge, e": -1.5, "guest's Bader volume, Å³": 21.0, "guest's moment, μB": 0.0, "relaxation volume, Å³": -6.4, "atoms around the guest (x y z from it, Å)": "Mo 2.48 0.01 0.04; Mo -2.49 0.05 0.06; Al 1.22 -2.41 0.06; Al -1.23 0.04 -2.41; Al 1.21 2.43 0.12; Al -1.18 0.10 2.50; Mo -1.25 -2.44 -1.19; Mo 1.24 -1.20 -2.44; Mo -1.24 -2.40 1.29; Mo 1.24 1.27 -2.42; Mo 1.25 -1.09 2.52; Mo -1.23 2.51 -1.18; Mo -1.27 2.55 1.29"}, "the highest saddle, in r²SCAN": {"on a hop in which": "an atom of Mo moves 3.09 Å", "that atom's nearest atoms' distances, Å": {"Mo": [2.42, 2.63], "Ru": [2.43], "Al": [2.48, 2.51]}, "guest's nearest atoms' distances, Å": {"Mo": [2.43, 2.5, 2.93, 2.94, 2.99, 3.01, 3.07, 3.1], "Al": [2.65, 2.67, 2.83, 2.89]}, "guest's Bader charge, e": -1.33, "guest's Bader volume, Å³": 20.5, "guest's moment, μB": 0.0, "relaxation volume, Å³": -2.3, "atoms around the guest (x y z from it, Å)": "Mo 1.89 0.70 1.36; Mo -2.49 0.01 0.12; Al 1.25 -2.33 0.14; Al -1.27 0.00 -2.35; Al -1.16 0.05 2.58; Al 1.15 2.65 0.01; Mo 1.18 1.24 -2.37; Mo 1.17 -1.24 -2.39; Mo -1.25 -2.48 -1.11; Mo -1.28 2.48 -1.12; Mo -1.25 -2.45 1.37; Mo -1.24 2.49 1.36; Mo 1.26 -1.22 2.71"}, "path": {"about": "Energies here are r²SCAN's with the quicker settings, over form A, which is the lowest with the final ones. These hops can be repeated without end, and each round advances the guest by 2.47 Å along [0 0 1] on average.", "forms": {"A": {"energy, eV": 0.0, "form": "The guest is on a site of Mo, 0.07 Å from its centre. Empty site: Mo (3.1 Å from the guest)."}, "B": {"energy, eV": 0.01, "form": "The guest is on a site of Mo, 0.07 Å from its centre. Empty site: Mo (2.4 Å from the guest)."}}, "hops": [{"from": "A", "to": "B", "in which": "an atom of Mo moves 3.09 Å", "top, eV": 3.37}, {"from": "B", "to": "A", "in which": "an atom of Mo moves 3.09 Å", "top, eV": 3.37}, {"from": "A", "to": "A", "in which": "the guest moves 3.15 Å", "top, eV": 3.17}]}, "notes_on_the_results": {"doubts": ["A host atom's hop limits the path, and atoms can take wrong sites well under its top. Cycles with two host atoms on wrong sites weren't tried, so the barrier is an upper bound."]}, "run_times": ["r²SCAN relaxation of the perfect supercell, in our DFT code (128 atoms): 73 s on 16 vCPUs (AMD EPYC).", "r²SCAN single points at the full cutoff, on the fine mesh with a search for lower electronic states, and on the coarse mesh, in our DFT code, 8 runs (127 to 128 atoms): 38 to 49 s each on one H100.", "single points in PBEsol, RPBE, optB86b-vdW, in our DFT code, 4 runs (127 to 128 atoms): 11 to 35 s each on one H100.", "relaxations of a reference crystal or molecule in each functional, in our DFT code, 8 runs (1 to 8 atoms): 5 to 21 s each on 8 vCPUs (AMD EPYC).", "a search for forms and paths with the learned potential PET-MAD-S 1.6, which only proposes structures (127 atoms): 1,065 s on 8 vCPUs (Intel Xeon).", "a stretch of the search for the lowest path, which is many r²SCAN relaxations and elastic bands, in our DFT code (127 atoms): 190 s on one H100.", "a search for single sites' forms with the learned potential PET-MAD-S 1.6, which only proposes structures, 2 runs (127 to 128 atoms): 99 to 300 s each on 4 vCPUs (AMD EPYC).", "r²SCAN relaxations of one site, in our DFT code, 2 runs (127 to 128 atoms): 239 to 285 s each on 8 vCPUs (AMD EPYC, AMD EPYC 9755)."]}